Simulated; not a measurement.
{"material": "amorphous Be₁O₀.₆₁N₀.₂₆ on monolayer WSe₂", "family": "amorphous insulators on monolayer channels", "design": {"channel": "WSe2", "host": "Be", "guest": null, "share": 0.1, "nitrogen": 0.3}, "what": "one periodic stack of amorphous Be₁O₀.₆₁N₀.₂₆ and monolayer WSe₂, with two interfaces", "formula": "Be103W12H8N28O65Se24", "method": "A stack is periodic, with one perfect trigonal prismatic sheet of 12 formula units between the two faces of a film of the insulator. The film was melted and quenched alone by the learned potential PET-MAD, with every mass set to 25 u, and four hydrogens on each face, which extra anions balance (two H₂O in an oxide). Restraints kept it within 21 Å, the anions apart, and each hydrogen on an anion near its face. That potential, with D3's dispersion, laid the sheet on the film and set the stack's height. Then r²SCAN+rVV10 relaxed its atoms for up to about eight steps at Γ, and r²SCAN at one other k-point lined up the sheet and the film's middle by the potentials at their atoms. The insulator's edges are medians over 6 cells of the glass alone, which PET-MAD quenched and r²SCAN relaxed. They are from PBE0 with 1/ε∞ of exact exchange, in one snapshot of PET-MAD's zero-point and 300 K vibrations. The sheet is cut from the 2H crystal, as r²SCAN+rVV10 relaxes that. Its edges are the free sheet's in HSE06, each moved as spin–orbit coupling moves r²SCAN's. The code is our DFT code, but for the crystal, the spin–orbit shifts and the glass's ε∞, which are VASP's.", "check_against_measurements": {"summary": "This method failed its check, against 20 barriers for holes by photoemission on MoS₂ and WS₂ of one or more layers. A change of insulator was 1.31 eV off (root mean square), where 0.5 was allowed and predicting no change gives 1.28. The values were 1.0 eV off, and the worst, one each of TiO₂ and ZnO, 2.5 eV. Three changes of channel on silica were 0.95 eV off, against 0.57. Six conduction edges by internal photoemission were from 0.4 eV too low to 1.4 eV too high. These figures are from before hydrogen was tethered to the anions in the melt. The channel's gap, which the barrier for electrons subtracts, is unchecked, as are the density, the permittivity and the bonds.", "properties": {}}, "caveats": ["The barriers rest on the dipoles of the film's faces, which the potential and the assumed amount of hydrogen set, and the standard errors leave that out. The potential feels no long-range field, and nothing keeps a film unpolarised. So a stack's barriers are for the film's middle, between faces whose own can differ by 2 eV. An insulator that is grown on a sheet may meet it quite differently, and its screening of the sheet's gap isn't included.", "A stack has a gap if r²SCAN gives it over 0.3 eV at its one k-point. The others are averaged in, and the mean is unsound if they are the majority.", "By our own rule, a cell is partly crystallised if its cations' strongest Bragg peak is over half a perfect crystal's. Glassy ones have 0.15 to 0.4 of it, and some lie between.", "The hybrid's gaps of these glasses can miss those of real films by about 2 eV either way. Silica's is 9.9 eV against a measured 8.9 (Afanas'ev and Stesmans, 2000).", "The quick quench leaves defects in some films, such as molecules of water, or silicon with under four anions."], "this_stack": {"electron_barrier_ev": 3.201, "hole_barrier_ev": 1.621, "r2scan_gap_at_one_k_point_ev": 1.999}, "mean_of_all_stacks": {"electron_barrier_ev": 3.007, "hole_barrier_ev": 1.815, "percent_with_a_gap": 100.0}, "partly_crystallised": false, "strongest_bragg_peak_of_the_cations": 0.116, "closest_pair_across_without_hydrogen": {"atoms": "Se–Be", "angstrom": 2.88}, "hydrogens_on_no_anion": 0, "oxygens_with_two_or_more_hydrogens": 0, "quench_ps": 15.6, "structure_from_learned_potential": {"lattice_angstrom": [[11.424, 0.0, 0.0], [-5.712, 9.894, 0.0], [0.0, 0.0, 24.298]], "sites_fractional": [["W", 0.1589, 0.6447, 0.0712], ["Se", 0.8272, 0.3111, 0.0052], ["Se", 0.8259, 0.3103, 0.1407], ["W", 0.3253, 0.9774, 0.0705], ["Se", 0.9911, 0.6432, 0.0029], ["Se", 0.9934, 0.6462, 0.1403], ["W", 0.1559, 0.142, 0.0696], ["Se", 0.8249, 0.8108, 0.0025], ["Se", 0.8256, 0.8115, 0.14], ["W", 0.3251, 0.4782, 0.0703], ["Se", 0.9905, 0.1445, 0.002], ["Se", 0.9927, 0.1436, 0.1401], ["W", 0.492, 0.811, 0.0708], ["Se", 0.158, 0.4776, 0.0025], ["Se", 0.1607, 0.4794, 0.1397], ["W", 0.4918, 0.3091, 0.0705], ["Se", 0.1575, 0.9758, 0.0018], ["Se", 0.1588, 0.978, 0.1389], ["W", 0.6592, 0.6453, 0.0715], ["Se", 0.3258, 0.3109, 0.0017], ["Se", 0.3218, 0.3071, 0.1363], ["W", 0.8257, 0.9779, 0.0713], ["Se", 0.493, 0.6445, 0.0023], ["Se", 0.4914, 0.6443, 0.139], ["W", 0.6581, 0.1435, 0.0719], ["Se", 0.3253, 0.8102, 0.0022], ["Se", 0.3257, 0.8118, 0.1394], ["W", 0.8272, 0.4783, 0.0726], ["Se", 0.4933, 0.1437, 0.0022], ["Se", 0.4907, 0.1438, 0.1398], ["W", 0.9915, 0.8108, 0.0711], ["Se", 0.6614, 0.478, 0.0047], ["Se", 0.657, 0.4762, 0.1392], ["W", 0.9938, 0.311, 0.0721], ["Se", 0.6595, 0.9781, 0.0029], ["Se", 0.6581, 0.9769, 0.1396], ["Be", 0.0091, 0.6027, 0.7958], ["Be", 0.9798, 0.4402, 0.28], ["O", 0.3334, 0.602, 0.2765], ["Be", 0.8311, 0.2452, 0.669], ["O", 0.7591, 0.2465, 0.4987], ["Be", 0.894, 0.058, 0.8468], ["N", 0.581, 0.0005, 0.8639], ["Be", 0.6409, 0.512, 0.3677], ["O", 0.2327, 0.0898, 0.5835], ["N", 0.2186, 0.9749, 0.8512], ["O", 0.3541, 0.2747, 0.6757], ["N", 0.1515, 0.7416, 0.7805], ["O", 0.5206, 0.1991, 0.7222], ["Be", 0.2099, 0.2253, 0.3375], ["Be", 0.9712, 0.9674, 0.7153], ["O", 0.2072, 0.9215, 0.501], ["Be", 0.3538, 0.4519, 0.5408], ["N", 0.4139, 0.472, 0.8098], ["Be", 0.5352, 0.7754, 0.3879], ["Be", 0.2923, 0.6679, 0.422], ["Be", 0.3673, 0.147, 0.3714], ["Be", 0.8271, 0.4032, 0.8257], ["Be", 0.9438, 0.5153, 0.641], ["O", 0.8668, 0.8479, 0.3091], ["O", 0.8499, 0.9567, 0.7489], ["N", 0.0496, 0.127, 0.3225], ["O", 0.0008, 0.3715, 0.5372], ["O", 0.3876, 0.9433, 0.7707], ["N", 0.0551, 0.7782, 0.3372], ["Be", 0.7674, 0.0434, 0.7682], ["Be", 0.2478, 0.884, 0.8082], ["N", 0.756, 0.9777, 0.2859], ["Be", 0.3455, 0.389, 0.6415], ["Be", 0.9761, 0.304, 0.8035], ["N", 0.8912, 0.6091, 0.7457], ["O", 0.6048, 0.6755, 0.2881], ["O", 0.3947, 0.3809, 0.5825], ["O", 0.8262, 0.9534, 0.6107], ["Be", 0.1355, 0.1894, 0.8068], ["O", 0.8188, 0.4059, 0.4122], ["Be", 0.6452, 0.0345, 0.6721], ["N", 0.2847, 0.4861, 0.6621], ["Be", 0.7122, 0.286, 0.4472], ["O", 0.8964, 0.6221, 0.633], ["O", 0.8529, 0.4964, 0.5233], ["O", 0.614, 0.8769, 0.6694], ["O", 0.3762, 0.7472, 0.7094], ["O", 0.1769, 0.5154, 0.4353], ["O", 0.7984, 0.5932, 0.3621], ["O", 0.6571, 0.4752, 0.5849], ["N", 0.3655, 0.7755, 0.4778], ["N", 0.9371, 0.8918, 0.5106], ["Be", 0.4189, 0.6028, 0.8394], ["Be", 0.6149, 0.6136, 0.8564], ["Be", 0.6195, 0.6408, 0.4524], ["Be", 0.0317, 0.2586, 0.3137], ["Be", 0.529, 0.847, 0.4676], ["O", 0.3269, 0.9954, 0.3588], ["O", 0.635, 0.4947, 0.883], ["O", 0.7335, 0.3663, 0.7716], ["Be", 0.766, 0.4814, 0.3082], ["O", 0.8878, 0.5734, 0.8476], ["Be", 0.2203, 0.0657, 0.4547], ["Be", 0.5155, 0.9549, 0.8033], ["Be", 0.2868, 0.5917, 0.612], ["Be", 0.5513, 0.8055, 0.7273], ["O", 0.4436, 0.2502, 0.848], ["O", 0.3877, 0.7529, 0.5991], ["O", 0.9681, 0.4408, 0.7933], ["O", 0.7947, 0.6038, 0.262], ["Be", 0.0039, 0.0273, 0.379], ["Be", 0.7524, 0.5955, 0.6177], ["O", 0.7835, 0.909, 0.8534], ["Be", 0.9223, 0.7011, 0.6875], ["Be", 0.4666, 0.3835, 0.4596], ["O", 0.5605, 0.3477, 0.4972], ["Be", 0.7428, 0.9303, 0.4417], ["Be", 0.3936, 0.3265, 0.8102], ["O", 0.6036, 0.4256, 0.3153], ["Be", 0.0737, 0.2511, 0.7247], ["N", 0.7229, 0.1421, 0.62], ["Be", 0.6078, 0.0563, 0.4097], ["N", 0.846, 0.1629, 0.8235], ["N", 0.1002, 0.5534, 0.6242], ["Be", 0.7028, 0.4869, 0.5233], ["N", 0.1165, 0.3105, 0.7842], ["O", 0.7499, 0.1468, 0.3713], ["Be", 0.8631, 0.5599, 0.4134], ["Be", 0.607, 0.6032, 0.6874], ["Be", 0.579, 0.3374, 0.8731], ["O", 0.0663, 0.3667, 0.2694], ["N", 0.3569, 0.2031, 0.4332], ["N", 0.8282, 0.38, 0.3012], ["N", 0.5325, 0.9137, 0.366], ["Be", 0.1289, 0.3922, 0.3978], ["O", 0.5241, 0.653, 0.7239], ["Be", 0.8392, 0.3211, 0.3636], ["Be", 0.4564, 0.5836, 0.2675], ["O", 0.5714, 0.1681, 0.4272], ["Be", 0.0629, 0.9517, 0.8419], ["Be", 0.3763, 0.6084, 0.7015], ["N", 0.0184, 0.859, 0.7011], ["Be", 0.0299, 0.7858, 0.7581], ["N", 0.7185, 0.318, 0.8781], ["Be", 0.6302, 0.8676, 0.8521], ["Be", 0.7167, 0.8356, 0.6441], ["O", 0.6507, 0.9992, 0.4664], ["O", 0.401, 0.6296, 0.3825], ["O", 0.7267, 0.1364, 0.7241], ["O", 0.1729, 0.8454, 0.6111], ["Be", 0.1708, 0.9279, 0.357], ["Be", 0.2455, 0.1527, 0.7135], ["O", 0.708, 0.6176, 0.4928], ["Be", 0.5715, 0.1336, 0.6198], ["Be", 0.7171, 0.1496, 0.8557], ["O", 0.8594, 0.096, 0.5351], ["O", 0.0898, 0.1292, 0.6977], ["Be", 0.1234, 0.4427, 0.658], ["Be", 0.901, 0.7324, 0.3158], ["O", 0.0091, 0.2831, 0.6728], ["O", 0.5406, 0.5052, 0.4106], ["Be", 0.8825, 0.9588, 0.5524], ["Be", 0.258, 0.2719, 0.4471], ["N", 0.9578, 0.7, 0.4529], ["O", 0.9547, 0.8253, 0.8107], ["Be", 0.7881, 0.0636, 0.5948], ["Be", 0.5462, 0.5514, 0.7667], ["Be", 0.8157, 0.8452, 0.8012], ["Be", 0.2904, 0.786, 0.7465], ["O", 0.2832, 0.5865, 0.8174], ["Be", 0.0149, 0.7937, 0.3989], ["Be", 0.4503, 0.8424, 0.6511], ["Be", 0.9912, 0.2372, 0.5478], ["Be", 0.9804, 0.619, 0.5027], ["Be", 0.2421, 0.7995, 0.4979], ["O", 0.6049, 0.9008, 0.7787], ["Be", 0.3854, 0.4882, 0.4075], ["O", 0.087, 0.208, 0.5836], ["O", 0.2658, 0.7345, 0.3585], ["N", 0.6191, 0.7776, 0.4411], ["O", 0.9871, 0.3057, 0.3715], ["O", 0.4931, 0.2067, 0.6048], ["Be", 0.7498, 0.1136, 0.5031], ["O", 0.1218, 0.6689, 0.5306], ["Be", 0.8488, 0.7374, 0.4886], ["O", 0.8612, 0.3928, 0.6797], ["Be", 0.2581, 0.4436, 0.7962], ["N", 0.3485, 0.4259, 0.4743], ["O", 0.0424, 0.0763, 0.8453], ["Be", 0.6737, 0.0097, 0.3336], ["O", 0.0965, 0.5879, 0.2795], ["Be", 0.8488, 0.6648, 0.8063], ["O", 0.2666, 0.1852, 0.782], ["Be", 0.7693, 0.4965, 0.8853], ["Be", 0.623, 0.5502, 0.2673], ["Be", 0.4175, 0.0458, 0.7089], ["Be", 0.1811, 0.5188, 0.2648], ["Be", 0.8699, 0.3728, 0.5239], ["O", 0.7074, 0.6674, 0.8028], ["Be", 0.3457, 0.1523, 0.6305], ["N", 0.8945, 0.0351, 0.4206], ["Be", 0.5205, 0.346, 0.5749], ["O", 0.5454, 0.7056, 0.8676], ["Be", 0.994, 0.019, 0.4654], ["N", 0.2734, 0.5379, 0.5469], ["Be", 0.1157, 0.5133, 0.5574], ["O", 0.1438, 0.1481, 0.4865], ["Be", 0.4897, 0.2141, 0.4604], ["Be", 0.2529, 0.4935, 0.484], ["Be", 0.3589, 0.7028, 0.5381], ["Be", 0.4994, 0.319, 0.7031], ["Be", 0.7261, 0.4917, 0.7442], ["Be", 0.0525, 0.8649, 0.4783], ["Be", 0.3826, 0.8961, 0.3607], ["Be", 0.1716, 0.1597, 0.5514], ["N", 0.0916, 0.9613, 0.4118], ["O", 0.2814, 0.0408, 0.6864], ["Be", 0.8854, 0.1536, 0.3912], ["Be", 0.4534, 0.3449, 0.2938], ["Be", 0.1305, 0.6986, 0.323], ["Be", 0.1511, 0.9095, 0.6649], ["Be", 0.3428, 0.667, 0.3323], ["N", 0.4605, 0.4504, 0.248], ["Be", 0.9132, 0.0008, 0.2966], ["Be", 0.1286, 0.6979, 0.5972], ["Be", 0.2024, 0.9499, 0.5653], ["Be", 0.7241, 0.8193, 0.2924], ["Be", 0.0561, 0.1874, 0.644], ["O", 0.3412, 0.2232, 0.3226], ["O", 0.7066, 0.6953, 0.6449], ["Be", 0.6604, 0.229, 0.7399], ["O", 0.235, 0.3435, 0.383], ["O", 0.4857, 0.9982, 0.6613], ["Be", 0.3189, 0.1224, 0.829], ["Be", 0.8818, 0.4497, 0.7388], ["N", 0.592, 0.474, 0.7191], ["H", 0.8399, 0.6099, 0.2276], ["H", 0.7641, 0.2977, 0.2786], ["H", 0.4058, 0.4083, 0.2137], ["H", 0.7331, 0.0008, 0.2484], ["H", 0.2261, 0.6268, 0.8184], ["H", 0.7484, 0.3062, 0.9164], ["H", 0.2375, 0.9609, 0.8909], ["H", 0.5216, 0.9996, 0.8952]]}, "structure_after_r2scan": {"lattice_angstrom": [[11.424, 0.0, 0.0], [-5.712, 9.894, 0.0], [0.0, 0.0, 24.298]], "sites_fractional": [["W", 0.0765, 0.5403, 0.0629], ["Se", 0.7426, 0.2035, 0.9975], ["Se", 0.7431, 0.2064, 0.1338], ["W", 0.2414, 0.8726, 0.064], ["Se", 0.9068, 0.5401, 0.9954], ["Se", 0.9103, 0.5402, 0.1319], ["W", 0.0757, 0.0402, 0.0644], ["Se", 0.7423, 0.7092, 0.9953], ["Se", 0.7415, 0.7077, 0.1324], ["W", 0.2424, 0.3736, 0.0633], ["Se", 0.9097, 0.0408, 0.9954], ["Se", 0.9097, 0.0402, 0.1336], ["W", 0.4092, 0.7081, 0.0626], ["Se", 0.0753, 0.3724, 0.9945], ["Se", 0.0777, 0.3755, 0.1324], ["W", 0.4074, 0.2052, 0.0653], ["Se", 0.0749, 0.8738, 0.9952], ["Se", 0.0752, 0.8729, 0.1331], ["W", 0.5758, 0.5403, 0.0636], ["Se", 0.2426, 0.2058, 0.9953], ["Se", 0.2414, 0.2076, 0.1333], ["W", 0.7424, 0.875, 0.0643], ["Se", 0.4096, 0.5401, 0.9941], ["Se", 0.409, 0.5428, 0.1308], ["W", 0.5749, 0.0386, 0.0653], ["Se", 0.2422, 0.7076, 0.994], ["Se", 0.2424, 0.7059, 0.1321], ["W", 0.7415, 0.3719, 0.0647], ["Se", 0.4093, 0.0402, 0.9962], ["Se", 0.4072, 0.0381, 0.1338], ["W", 0.9085, 0.7079, 0.064], ["Se", 0.5728, 0.3695, 0.9969], ["Se", 0.5758, 0.3736, 0.1331], ["W", 0.9109, 0.2071, 0.0648], ["Se", 0.577, 0.8753, 0.9951], ["Se", 0.5742, 0.8716, 0.1333], ["Be", 0.0221, 0.6228, 0.7982], ["Be", 0.995, 0.4565, 0.2815], ["O", 0.3505, 0.6253, 0.2777], ["Be", 0.8458, 0.2654, 0.6701], ["O", 0.7757, 0.2686, 0.4961], ["Be", 0.9082, 0.0779, 0.849], ["N", 0.5948, 0.0202, 0.8672], ["Be", 0.6578, 0.5331, 0.3633], ["O", 0.2464, 0.1077, 0.5865], ["N", 0.232, 0.9945, 0.8537], ["O", 0.3645, 0.2915, 0.6797], ["N", 0.1637, 0.761, 0.7825], ["O", 0.5316, 0.2158, 0.727], ["Be", 0.2232, 0.2415, 0.3398], ["Be", 0.9824, 0.9856, 0.7176], ["O", 0.2242, 0.9427, 0.5025], ["Be", 0.3776, 0.4746, 0.5433], ["N", 0.4282, 0.4935, 0.8135], ["Be", 0.5546, 0.7931, 0.3889], ["Be", 0.3101, 0.6858, 0.4233], ["Be", 0.3864, 0.1651, 0.3729], ["Be", 0.8407, 0.4221, 0.8266], ["Be", 0.9563, 0.5343, 0.6412], ["O", 0.8806, 0.8587, 0.3043], ["O", 0.8614, 0.9755, 0.7514], ["N", 0.0623, 0.1438, 0.3227], ["O", 0.0178, 0.3892, 0.537], ["O", 0.4006, 0.9604, 0.774], ["N", 0.0756, 0.802, 0.3393], ["Be", 0.7809, 0.0632, 0.7702], ["Be", 0.26, 0.9032, 0.8103], ["N", 0.7692, 0.9879, 0.2828], ["Be", 0.3554, 0.407, 0.6462], ["Be", 0.9912, 0.3253, 0.8062], ["N", 0.9037, 0.6285, 0.7474], ["O", 0.617, 0.6839, 0.2811], ["O", 0.4145, 0.4058, 0.5884], ["O", 0.8333, 0.9681, 0.6107], ["Be", 0.1504, 0.2102, 0.8098], ["O", 0.8314, 0.4274, 0.4096], ["Be", 0.6583, 0.0526, 0.6747], ["N", 0.2946, 0.5037, 0.6656], ["Be", 0.7172, 0.3193, 0.4497], ["O", 0.9066, 0.6396, 0.6345], ["O", 0.8736, 0.5169, 0.5236], ["O", 0.6265, 0.895, 0.6722], ["O", 0.3889, 0.7656, 0.7121], ["O", 0.198, 0.5329, 0.4373], ["O", 0.8163, 0.615, 0.3558], ["O", 0.6736, 0.4912, 0.5827], ["N", 0.384, 0.7951, 0.479], ["N", 0.9556, 0.9134, 0.5121], ["Be", 0.4332, 0.6229, 0.8445], ["Be", 0.6332, 0.6368, 0.8606], ["Be", 0.6368, 0.6593, 0.4524], ["Be", 0.0482, 0.2783, 0.3142], ["Be", 0.5478, 0.8678, 0.4678], ["O", 0.3462, 0.0141, 0.3604], ["O", 0.6562, 0.5202, 0.889], ["O", 0.7479, 0.3856, 0.7729], ["Be", 0.7714, 0.4877, 0.3009], ["O", 0.9042, 0.5966, 0.849], ["Be", 0.2395, 0.0868, 0.457], ["Be", 0.5284, 0.9731, 0.8063], ["Be", 0.3005, 0.6094, 0.614], ["Be", 0.5647, 0.824, 0.7302], ["O", 0.4585, 0.2734, 0.8536], ["O", 0.4005, 0.7712, 0.6014], ["O", 0.9821, 0.461, 0.7951], ["O", 0.7768, 0.5812, 0.2488], ["Be", 0.023, 0.0508, 0.3807], ["Be", 0.7647, 0.6138, 0.617], ["O", 0.7977, 0.9289, 0.856], ["Be", 0.9329, 0.7189, 0.6888], ["Be", 0.4959, 0.4044, 0.4556], ["O", 0.6085, 0.3732, 0.4821], ["Be", 0.7625, 0.952, 0.4426], ["Be", 0.408, 0.3481, 0.8148], ["O", 0.6116, 0.4352, 0.3149], ["Be", 0.0877, 0.2719, 0.7275], ["N", 0.735, 0.1597, 0.6225], ["Be", 0.6304, 0.0774, 0.4077], ["N", 0.8603, 0.1833, 0.8261], ["N", 0.1135, 0.5718, 0.6244], ["Be", 0.7222, 0.5034, 0.5209], ["N", 0.1312, 0.3312, 0.787], ["O", 0.7683, 0.1615, 0.368], ["Be", 0.879, 0.5813, 0.4097], ["Be", 0.6179, 0.6207, 0.6895], ["Be", 0.595, 0.361, 0.879], ["O", 0.0859, 0.3875, 0.2699], ["N", 0.3761, 0.2232, 0.4347], ["N", 0.8402, 0.3913, 0.299], ["N", 0.549, 0.9272, 0.3641], ["Be", 0.1462, 0.4094, 0.3996], ["O", 0.5371, 0.6716, 0.7266], ["Be", 0.847, 0.3361, 0.363], ["Be", 0.4641, 0.5933, 0.2669], ["O", 0.5888, 0.1838, 0.4224], ["Be", 0.0765, 0.9714, 0.8441], ["Be", 0.3887, 0.6269, 0.7042], ["N", 0.0288, 0.8773, 0.7022], ["Be", 0.0414, 0.8049, 0.7593], ["N", 0.7359, 0.3413, 0.88], ["Be", 0.6441, 0.887, 0.8546], ["Be", 0.7254, 0.851, 0.6446], ["O", 0.669, 0.02, 0.465], ["O", 0.4201, 0.6491, 0.3833], ["O", 0.7381, 0.154, 0.727], ["O", 0.1854, 0.8634, 0.6127], ["Be", 0.1913, 0.9512, 0.3586], ["Be", 0.2565, 0.1697, 0.7172], ["O", 0.7253, 0.6371, 0.4932], ["Be", 0.5851, 0.1525, 0.6229], ["Be", 0.7312, 0.1698, 0.8585], ["O", 0.8726, 0.1159, 0.536], ["O", 0.1023, 0.1479, 0.701], ["Be", 0.1337, 0.4612, 0.6599], ["Be", 0.9219, 0.7558, 0.322], ["O", 0.0198, 0.3002, 0.6752], ["O", 0.5611, 0.5284, 0.4078], ["Be", 0.8954, 0.9767, 0.5534], ["Be", 0.2815, 0.2947, 0.4503], ["N", 0.9748, 0.7205, 0.4526], ["O", 0.9677, 0.8457, 0.8123], ["Be", 0.7982, 0.0808, 0.5951], ["Be", 0.5606, 0.5718, 0.7699], ["Be", 0.8297, 0.8664, 0.8034], ["Be", 0.3033, 0.8036, 0.7495], ["O", 0.2955, 0.6057, 0.8243], ["Be", 0.0382, 0.8185, 0.4011], ["Be", 0.4623, 0.8604, 0.6534], ["Be", 0.0062, 0.2548, 0.5491], ["Be", 0.9991, 0.6388, 0.5021], ["Be", 0.2606, 0.8204, 0.4988], ["O", 0.6169, 0.9176, 0.7821], ["Be", 0.4055, 0.5088, 0.408], ["O", 0.0987, 0.2237, 0.5864], ["O", 0.283, 0.7539, 0.3609], ["N", 0.6394, 0.7982, 0.442], ["O", 0.0058, 0.3273, 0.3717], ["O", 0.5067, 0.2287, 0.6109], ["Be", 0.7677, 0.1367, 0.5009], ["O", 0.14, 0.6899, 0.5308], ["Be", 0.8654, 0.7579, 0.4896], ["O", 0.8762, 0.413, 0.6811], ["Be", 0.2715, 0.4642, 0.8007], ["N", 0.3787, 0.4504, 0.4763], ["O", 0.0563, 0.0965, 0.8479], ["Be", 0.69, 0.023, 0.3312], ["O", 0.1096, 0.6051, 0.2838], ["Be", 0.8615, 0.6845, 0.808], ["O", 0.2823, 0.2063, 0.786], ["Be", 0.7892, 0.5187, 0.8875], ["Be", 0.6253, 0.5526, 0.2603], ["Be", 0.4296, 0.063, 0.7122], ["Be", 0.1975, 0.5401, 0.2703], ["Be", 0.8877, 0.3916, 0.5226], ["O", 0.7191, 0.6856, 0.8055], ["Be", 0.3559, 0.168, 0.6347], ["N", 0.9146, 0.0583, 0.4222], ["Be", 0.5347, 0.3712, 0.5897], ["O", 0.5605, 0.7256, 0.8726], ["Be", 0.0136, 0.0413, 0.4668], ["N", 0.2914, 0.5561, 0.5489], ["Be", 0.132, 0.5301, 0.5579], ["O", 0.1644, 0.1708, 0.4891], ["Be", 0.5092, 0.2289, 0.4561], ["Be", 0.2772, 0.5142, 0.4856], ["Be", 0.3754, 0.7223, 0.5398], ["Be", 0.5094, 0.335, 0.7079], ["Be", 0.7396, 0.5103, 0.7452], ["Be", 0.0691, 0.8856, 0.4799], ["Be", 0.4009, 0.9146, 0.3623], ["Be", 0.1837, 0.1758, 0.554], ["N", 0.1117, 0.9849, 0.4133], ["O", 0.2926, 0.0573, 0.6897], ["Be", 0.9043, 0.174, 0.3903], ["Be", 0.4615, 0.355, 0.295], ["Be", 0.1479, 0.7182, 0.3263], ["Be", 0.1625, 0.9275, 0.6663], ["Be", 0.3689, 0.6962, 0.3334], ["N", 0.4572, 0.453, 0.2479], ["Be", 0.9273, 0.0145, 0.2962], ["Be", 0.1454, 0.7171, 0.5975], ["Be", 0.2157, 0.9681, 0.5669], ["Be", 0.7374, 0.8282, 0.2863], ["Be", 0.0671, 0.2046, 0.6469], ["O", 0.3508, 0.2336, 0.3244], ["O", 0.7129, 0.709, 0.6447], ["Be", 0.6729, 0.2464, 0.7432], ["O", 0.2523, 0.3603, 0.3855], ["O", 0.4978, 0.0163, 0.6642], ["Be", 0.335, 0.1443, 0.8336], ["Be", 0.8963, 0.4699, 0.74], ["N", 0.6037, 0.4916, 0.7213], ["H", 0.8277, 0.5942, 0.2157], ["H", 0.782, 0.3076, 0.2757], ["H", 0.3917, 0.4018, 0.2173], ["H", 0.751, 0.0188, 0.2461], ["H", 0.239, 0.6467, 0.8246], ["H", 0.7708, 0.3327, 0.9175], ["H", 0.2489, 0.9749, 0.8928], ["H", 0.533, 0.0188, 0.8975]]}, "definitions": "The barrier for holes is the channel's valence edge less the insulator's, and that for electrons is the insulator's conduction edge less the channel's. By our own rule, the glass's valence edge passes over one filled level for every 20 anions, which in oxides usually puts it 0.2 to 0.7 eV under the highest, and with nitrogen can put it further. Its conduction edge passes over up to as many empty levels that are spread over fewer than ten atoms.", "run_times": ["r²SCAN and HSE06 on the channel in our DFT code, 2 runs (3 to 12 atoms): 24 to 45 s each on 16 vCPUs (AMD EPYC, Intel Xeon).", "melt, quench and vibrations of the glass with PET-MAD, 6 runs (161 atoms): 1,662 to 3,516 s each on 4 vCPUs (AMD EPYC, Intel Xeon).", "r²SCAN relaxation of the glass in our DFT code, 6 runs (161 atoms): 75 to 212 s each on 16 vCPUs (AMD EPYC).", "levels of the glass in our DFT code, once with HSE06 and twice with dielectric-dependent PBE0, 6 runs (161 atoms): 147 to 275 s each on 16 vCPUs (AMD EPYC).", "melt and quench of the film with PET-MAD, 16 runs (204 atoms): 2,471 to 4,709 s each on 4 vCPUs (AMD EPYC, Intel Xeon).", "relaxation of the sheet on the film with PET-MAD and D3, 16 runs (240 atoms): 630 to 1,949 s each on 4 vCPUs (AMD EPYC, Intel Xeon).", "r²SCAN+rVV10 relaxation of the stack in our DFT code, 16 runs (240 atoms): 73 to 220 s each on 16 vCPUs (AMD EPYC, Intel Xeon)."]}